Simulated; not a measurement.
{"formula": "Ag8GeS6", "space_group": "Pna2_1", "property": "relaxed structure and ground state", "method": {"name": "BLYP", "program": "dft", "in_general": "The crystal is relaxed with density functional theory in a plane-wave PAW code, using BLYP, a GGA functional, with spin. DFT starts from a learned potential's guess (PET-MAD or PET-OMat) where that lies near the starting structure, and from the starting structure too where the guess goes far. A few collinear magnetic orders are tried wherever a moment survives, and the relaxation keeps the starting symmetry unless such an order lowers it. All this is at 0 K, for perfectly ordered crystals, without zero-point energy, spin–orbit coupling, a Hubbard U or long-range dispersion forces."}, "values": {"volume_Å3_per_atom": 23.09, "density_g_per_cm3": 5.41, "formation_energy_eV_per_atom": -0.169, "band_gap_eV": 0.55, "least_direct_gap_eV": 0.55, "magnetic_order": "none"}, "structure": {"cell": {"a": 15.706, "b": 7.898, "c": 11.17}, "sites": [["Ag", "4a", 0.0127, 0.0186, 0], ["Ag", "4a", 0.0616, 0.2363, 0.2093], ["Ag", "4a", 0.063, 0.5468, 0.9204], ["Ag", "4a", 0.098, 0.644, 0.5643], ["Ag", "4a", 0.1268, 0.2815, 0.7536], ["Ag", "4a", 0.2344, -0.015, 0.9758], ["Ag", "4a", 0.2453, 0.8755, 0.6135], ["Ag", "4a", 0.2379, 0.6152, 0.817], ["Ge", "4a", 0.1214, 0.7466, 0.2344], ["S", "4a", 0.0061, 0.736, 0.112], ["S", "4a", 0.1143, 0.786, 0.759], ["S", "4a", 0.1298, 0.2454, -0.0121], ["S", "4a", 0.1146, 0.516, 0.3597], ["S", "4a", 0.12, 0.9875, 0.3488], ["S", "4a", 0.2415, 0.7237, 0.1215]], "relaxed_in": "BLYP", "starting_structure": "a measured one from the Crystallography Open Database", "before_relaxation": {"space_group": "Pna2_1", "cell": {"a": 15.149, "b": 7.476, "c": 10.589}, "sites": [["Ag", "4a", 0.0169, 0.0104, 0], ["Ag", "4a", 0.0622, 0.2257, 0.2348], ["Ag", "4a", 0.0677, 0.5617, 0.9165], ["Ag", "4a", 0.0813, 0.5908, 0.5939], ["Ag", "4a", 0.127, 0.2231, 0.7741], ["Ag", "4a", 0.2237, 0, 0.9797], ["Ag", "4a", 0.2273, 0.8842, 0.5822], ["Ag", "4a", 0.2412, 0.6277, 0.8034], ["Ge", "4a", 0.1243, 0.7285, 0.2495], ["S", "4a", 0.0046, 0.73, 0.1295], ["S", "4a", 0.1136, 0.8131, 0.763], ["S", "4a", 0.1224, 0.2668, 0.009], ["S", "4a", 0.1225, 0.49, 0.3725], ["S", "4a", 0.1274, 0.9684, 0.3741], ["S", "4a", 0.2418, 0.7335, 0.1275]]}}, "measured": ["Measured at an unlisted temperature: a = 15.149 Å, b = 7.476 Å and c = 10.589 Å (Eulenberger, Monatshefte für Chemie - Chemical Monthly, 1977; COD 9009692). The relaxed volume is 15.5% larger. In the measured cell, the relaxed fractional coordinates put the farthest atom 0.52 Å from its measured place. One Ag atom's 3 nearest Ag in the measured crystal lie at a mean of 3.14 Å, and in the relaxed one the same atoms lie at a mean of 3.59 Å. One Ag atom's 4 nearest S in the measured crystal lie at a mean of 2.66 Å, and in the relaxed one the same atoms lie at a mean of 2.94 Å. Either the calculation or the measurement may be at fault, since published coordinates are often much less sure than the cell."], "notes_on_the_results": {"notes": ["Relaxed Ag₈GeS₆: space group Pna2_1, 60 atoms in the primitive cell, 23.09 Å³ per atom, 5.41 g/cm³", "Neighbours: Ag1 and Ag5 have 3 S at 2.56 to 2.68 Å and 2 Ag at 2.98 to 3.26 Å [AgS₃, with angles of 105 to 131°]. Ag2 and Ag3 have 4 S at 2.67 to 2.91 Å and 3 Ag at 2.98 to 3.40 Å [AgS₄, with angles of 88 to 133°]. Ag4 has 2 S at 2.46 and 2.51 Å (168° apart) and 5 Ag at 3.00 to 3.35 Å. Ag6 has 3 S (1 at 2.63, 1 at 2.64 and 1 at 2.71 Å) and 4 Ag at 3.08 to 3.50 Å. Ag7 has 3 S (1 at 2.62, 1 at 2.72 and 1 at 2.76 Å) and 4 Ag at 3.00 to 3.46 Å. Ag8 has 2 S at 2.45 and 2.48 Å (168° apart) and 6 Ag at 3.03 to 3.58 Å. Ge has 4 S at 2.27 to 2.30 Å [GeS₄ tetrahedron]. S1, S5 and S6 have 1 Ge at 2.27 to 2.29 Å and 3 Ag at 2.48 to 2.76 Å. S2 has 5 Ag at 2.45 to 2.82 Å. S3 has 6 Ag at 2.57 to 2.71 Å. S4 has 1 Ge at 2.30 Å and 4 Ag at 2.51 to 2.91 Å. The shortest Ag–Ge distance is 3.77 Å.", "DFT ends in this structure both from the starting structure and from a learned potential's guess.", "Formation energy: −0.169 eV per atom, from fcc Ag (space group Fm-3m), Ge (space group Fd-3m) and orthorhombic S₈ (space group Fddd).", "Magnetism: no moments survive from a start with parallel spins.", "Band gap (BLYP): 0.55 eV, direct, at Γ."]}, "run_times": {"this_calculation": ["The learned potential PET-MAD, first guess at the structure, which DFT may not use (60 atoms): 21 s on 4 vCPUs (AMD EPYC).", "BLYP single point, 5 runs (60 atoms): from 38 s to 64 s (both of those: 12 k-points, spin-polarised) on 16 vCPUs (AMD EPYC), summing to 4.0 min.", "BLYP relaxation, 3 runs (60 atoms): from 45 s (18 k-points, 2 steps) to 82 s (16 k-points, 8 steps) on 16 vCPUs (AMD EPYC), summing to 3.1 min.", "BLYP single point with band energies, 2 runs (60 atoms, 16 k-points): 1.7 min (bands at 4 k-points) and 7.6 min (bands at 42 k-points) on 16 vCPUs.", "Together these used 4.4 vCPU-hours."]}}